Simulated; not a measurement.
{"formula": "Ba2O(OH)2", "space_group": "C2/m", "property": "spin–orbit splittings at the band edges", "method": {"name": "r²SCAN with spin–orbit coupling", "program": "dft", "known_error": "In our tests on 11 semiconductors with no atom heavier than tellurium, r²SCAN's split-off energies were typically 5% under the measured ones (in Carrier and Wei, arXiv:cond-mat/0403409), while its gaps are usually too narrow, and its spin splittings have had only one test against measurement (Sakano et al., arXiv:1205.3005)."}, "notes": ["The bands, and so the gap, were made self-consistent with spin–orbit coupling, with no atom moved.", "The crystal has an inversion, which with time reversal keeps every level twofold, so no band's spins are split.", "Coordinates of k are in the reciprocal axes of the conventional cell.", "The remaining notes are on the crystal's structure and ground state.", "The gap in r²SCAN is typically 20 to 30% too narrow, by our tests."], "structure": {"cell": {"a": 13.469, "b": 3.735, "c": 4.303, "beta": 97.49}, "sites": [["Ba", "4i", 0.3667, 0, 0.7886], ["O", "2a", 0, 0, 0], ["O", "4i", 0.1669, 0, 0.7055], ["H", "4i", 0.0976, 0, 0.762]], "relaxed_in": "r²SCAN", "starting_structure": "a calculated one from the Alexandria database"}, "values": {"r²SCAN_gap_without_the_coupling_eV": 3.38, "r²SCAN_gap_with_the_coupling_eV": 3.38, "valence_top_at": "near k = (0.5, 0.48, −0.02)", "conduction_bottom_at": "Γ", "valence_spin_splitting_meV": 0, "valence_spin_splitting_coefficient_α_eV_Å": 0, "conduction_spin_splitting_meV": 0, "conduction_spin_splitting_coefficient_α_eV_Å": 0}, "ground_state": {"method": "r²SCAN", "program": "dft", "energy_above_hull_meV_per_atom": 19, "magnetic_order": "none"}, "notes_on_the_results": {"notes": ["Without the coupling, neither edge is a threefold level that lies clear of the other bands, so no split-off energy is given."]}, "run_times": {"this_property": ["r²SCAN+SOC single point with band energies (7 atoms, 100 k-points, with a search for the band edges over many further k-points): 6 s on 16 vCPUs (AMD EPYC)."]}}